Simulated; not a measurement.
{"formula": "CaCrSi4O10", "space_group": "P4/ncc", "property": "vacancy", "of": {"defect": "Si vacancy", "charge": 0}, "method": {"name": "r²SCAN+U (U = 1 eV on Cr) supercell, relaxed in a fixed cell", "program": "dft", "known_error": ""}, "notes": ["Only the neutral defect was calculated, though in a crystal with a gap a charged one may cost less.", "The remaining notes are on the crystal's structure and ground state.", "In our tests on oxides, the gap in r²SCAN with a U missed measured ones by 0.5 eV on average, and was about as often too wide as too narrow.", "r²SCAN+U can choose the wrong magnetic order, or give one to a crystal that really has none."], "caution": "The crystal's structure or ground state is in some doubt; see the notes after the results.", "structure": {"origin_choice": 2, "cell": {"a": 7.389, "c": 15.155}, "sites": [["Ca", "4b", 0.75, 0.25, 0], ["Cr", "4c", 0.25, 0.25, 0.0795], ["Si", "16g", 0.0022, 0.0781, 0.3526], ["O", "8f", 0.5428, 0.4572, 0.25], ["O", "16g", 0.0004, 0.1457, 0.0815], ["O", "16g", 0.0004, 0.2043, 0.8729]], "relaxed_in": "r²SCAN+U (U = 1 eV on Cr)", "starting_structure": "a measured one from the Crystallography Open Database"}, "values": {"formation_energy_with_its_atom_put_in_its_element_eV": null, "element_as": null, "change_of_net_moment_muB": null}, "ground_state": {"method": "r²SCAN+U", "program": "dft", "energy_above_hull_meV_per_atom": 24, "magnetic_order": "antiferromagnetic", "kind_of_order_is_decided_in_this_method": false}, "notes_on_the_results": {"notes": ["Its energy isn't settled. Of the 82 atoms over 5.1 Å away, it moves 1 by more than the 0.5 Å that is allowed. The largest such move is O's 0.51 Å, so the supercell may be too small for it, or the crystal unstable. In a supercell of 128 atoms that repeats every 10.4 Å, the calculation gave 9.17 eV for the vacancy, against Si (space group Fd-3m). The cell's net moment changed by 1.72 μB. A lone vacancy's energy in this crystal may be very different, so nothing here counts as a value. A learned potential (PET-OMat) gave DFT its first guess. Five further starting structures for DFT had a new bond or two between the vacancy's anions, or one anion moved into the empty site. One of the first kind gave the lowest form, though those anions moved apart again.", "The remaining notes are on the crystal's structure and ground state.", "The lowest calculated mixture of competing phases rests on the fitted energy of Cr, with which that metal's compounds are usually off by 0.1 eV for each of its atoms, and seldom by over 0.3. Alloys and other metal-rich compounds of Cr are left out in r²SCAN+U, and one of them might lower the mixture.", "The magnetic order is undecided, since the lowest states are too close to rank with confidence.", "The gap depends on the order: in r²SCAN+U and on the same k-points, another state, with a net moment of 2.0 μB per formula unit, has a gap that is 0.14 eV narrower."]}, "run_times": {"this_property": ["The learned potential PET-OMat, relaxations of a supercell with a vacancy (127 atoms, 1 defect position): 8.8 min on 16 vCPUs (AMD EPYC).", "r²SCAN+U relaxation in a fixed cell, 19 runs (4 k-points, spin-polarised): from 3.3 min (127 atoms, 12 steps) to 18 min (127 atoms, 26 steps) on 16 vCPUs, summing to 2.8 h.", "r²SCAN+U single point, 3 runs (spin-polarised): from 21 s (64 atoms, 8 k-points) to 4.7 min (127 atoms, 18 k-points) on 16 vCPUs (Intel Xeon), summing to 6.2 min.", "Together these used 49 vCPU-hours.", "Its runs, timed or not, include those on the perfect crystal, but not any shared ones behind its element's energy."]}}